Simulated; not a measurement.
{"formula": "KNa2AlP2", "space_group": "Ibam", "property": "effective masses", "method": {"name": "r²SCAN+rVV10 without spin–orbit coupling or phonons, as the bare bands' conductivity masses, averaged over each edge's carriers at 300 K", "program": "The DFT code and BoltzTraP2 26.3.1", "known_error": "In our tests against HSE06 with spin–orbit coupling, r²SCAN's mean masses were 8% off for the electrons of 12 semiconductors and 13% off for the holes of nine, which were mostly too light."}, "notes": ["A carrier's mass is the harmonic mean over directions.", "The distance to the next band is the least at one k-point, among the states within 0.1 eV of the edge.", "Coordinates of k are in the reciprocal axes of the conventional cell.", "The remaining notes are on the crystal's structure and ground state.", "The gap in r²SCAN+rVV10 is typically 20 to 30% too narrow, by our tests."], "structure": {"cell": {"a": 7.714, "b": 12.462, "c": 6.183}, "sites": [["K", "4a", 0, 0, 0.25], ["Na", "8j", 0.1567, 0.3016, 0], ["Al", "4b", 0.5, 0, 0.25], ["P", "8j", 0.1742, 0.6026, 0]], "relaxed_in": "r²SCAN+rVV10", "starting_structure": "a calculated one from the Open Quantum Materials Database"}, "values": {"electron_mass_mₑ": 0.3, "electron_masses_by_direction_mₑ": {"along c": 0.24, "along a": 0.25, "along b": 0.52}, "electron_density_of_states_mass_mₑ": 0.3, "effective_density_of_conduction_states_at_300_K_per_cm3": 4.1e+18, "conduction_bottom_at": "Γ", "distance_to_the_next_conduction_band_eV": 0.23, "hole_mass_mₑ": 1.2, "hole_masses_by_direction_mₑ": {"along c": 0.67, "along a": 1.3, "along b": 3.8}, "hole_density_of_states_mass_mₑ": 1.4, "effective_density_of_valence_states_at_300_K_per_cm3": 4e+19, "valence_top_at": "zone-boundary point k = (0, 1, 0)", "distance_to_the_next_valence_band_eV": 0.34}, "ground_state": {"method": "r²SCAN+rVV10", "program": "dft", "energy_above_hull_meV_per_atom": 67, "magnetic_order": "none"}, "run_times": {"this_property": ["r²SCAN+rVV10 single point with band energies, 6 runs (12 atoms, 32 k-points): from 4 s (bands at 48 k-points) to 26 s (bands at 282 k-points) on 16 vCPUs, summing to 83 s.", "BoltzTraP2, band interpolation and Boltzmann transport (12 atoms, 5 bands, 616 irreducible k-points): 18 s on 4 vCPUs (AMD EPYC).", "Together these used 23 vCPU-minutes."]}}